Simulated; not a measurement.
{"formula": "Ba3SrNb2O9", "space_group": "P-3m1", "property": "refractive index and optical absorption", "method": {"name": "r²SCAN by independent particles, moved to HSE06's gap, without excitons, local fields, phonons or spin–orbit coupling", "program": "dft", "known_error": "In our tests on 54 crystals with direct gaps over 1.2 eV, it missed the refractive index measured below the gap by 3% on average, while Abbe numbers were about a quarter too high, and absorption near the edge was often only half the measured."}, "notes": ["The onsets share the error of HSE06's gap. In our tests on 35 oxides of early transition metals to which it gave over 4 eV, HSE06's gap was always wider than the measured one, mostly an edge of absorption, by 1.0 eV on average.", "The remaining notes are on the crystal's structure and ground state.", "A real form can lie above another if it is made at high pressure or temperature. DFT can also misrank two forms, as r²SCAN puts rutile above anatase, and hcp Co above bcc.", "In a wide-gap oxide of Ti, V, Nb, Ta, Mo or W, the gap in r²SCAN is typically 0 to 15% below the measured edge of absorption, by our tests."], "structure": {"cell": {"a": 5.958, "c": 7.644}, "sites": [["Ba", "1a", 0, 0, 0], ["Ba", "2d", "1/3", "2/3", 0.2971], ["Sr", "1b", 0, 0, 0.5], ["Nb", "2d", "1/3", "2/3", 0.8322], ["O", "3e", 0.5, 0, 0], ["O", "6i", 0.1771, 0.8229, 0.7023]], "relaxed_in": "r²SCAN", "starting_structure": "a calculated one from the Materials Project"}, "values": {"refractive_index_at_long_wavelengths": 2.03, "electronic_permittivity": 4.14, "refractive_index_at_589_nm": 2.08, "refractive_index_at_589_nm_by_polarisation": {"across c": 2.1, "along c": 2.05}, "birefringence_at_long_wavelengths": 0.039, "birefringence_at_589_nm": 0.043, "abbe_number": 30, "onset_of_direct_absorption_at_1_per_μm_eV": 4.63, "onset_above_band_gap_eV": 0.19, "onset_of_direct_absorption_at_10_per_μm_eV": 4.97, "direct_absorption_at_589_nm_per_μm": 0, "efficiency_of_an_ideal_solar_cell_0.5_μm_thick_by_direct_absorption_percent": 0.0}, "ground_state": {"method": "r²SCAN", "program": "dft", "energy_above_hull_meV_per_atom": 8, "magnetic_order": "none"}, "notes_on_the_results": {"notes": ["Every transition is moved up by 0.99 eV, which makes the least direct gap 4.50 eV, as in HSE06. The band gap in HSE06 is 4.45 eV, and without phonons nothing is absorbed between the two.", "The transition across r²SCAN's least direct gap, at Γ, is forbidden or nearly so: its Kane energy 2|p|²/m is under 0.01 eV. The first transition at that point whose mean Kane energy is 1 eV or more lies 0.30 eV higher.", "Some polarisation reaches 1 per μm at 4.62 eV, and at 4.76 eV all of them do, a spread of 0.14 eV. By axis, it is first reached at 4.62 eV across c and 4.76 eV along c.", "Up to 12 eV, the mean ε₂, smoothed, has peaks of 6.0 at 6.5 eV, 6.2 at 9.2 eV and 4.9 at 10.5 eV.", "The remaining notes are on the crystal's structure and ground state.", "The crystal lies 8 meV per atom above another structure of this formula, a measured one (COD 2020161) in space group P6_3/m."]}, "run_times": {"this_property": ["HSE06 single point with band energies (15 atoms, 36 k-points, bands at 1 k-point): 36 s on 16 vCPUs (AMD EPYC).", "r²SCAN single point with independent-particle optics, 2 runs (15 atoms, 100 k-points): 10 s (1 k-point for the optics, 58 empty bands) and 9.4 min (79 empty bands) on 4 vCPUs (AMD EPYC).", "Together these used 48 vCPU-minutes."]}}